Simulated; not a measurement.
{"formula": "NbCo2Ir", "space_group": "Ama2", "property": "altermagnetism and spin splitting", "method": {"name": "r²SCAN", "program": "dft", "known_error": "Its classing of a given order agreed with a second analysis for all 137 antiferromagnets in our tests, so it is as sure as the calculated order and structure."}, "notes": ["The values leave out spin–orbit coupling.", "The remaining notes are on the crystal's structure and ground state.", "r²SCAN puts the magnetic metals Cr, Fe and Co too low in energy beside many of their compounds, so one that has been made can seem unstable, most of all where that element is among its competing phases.", "A non-collinear magnetic order, of which none was calculated, may be lower.", "r²SCAN can give a metal moments that are too large, or that the real one lacks, and can choose the wrong order."], "values": {"is_altermagnet": false, "largest_spin_moment_within_a_sphere_μB": 1.33, "best_other_order_less_best_altermagnet_meV_per_magnetic_atom": -40}, "structure": {"cell": {"a": 4.314, "b": 9.313, "c": 5.274}, "sites": [["Nb", "4b", 0.25, 0.1677, 0], ["Co", "4b", 0.25, 0.1628, 0.4972], ["Co", "4b", 0.25, 0.4258, 0.7512], ["Ir", "4b", 0.25, 0.4153, 0.2301]], "relaxed_in": "r²SCAN", "starting_structure": "a calculated one from the Open Quantum Materials Database"}, "ground_state": {"method": "r²SCAN", "program": "dft", "energy_above_hull_meV_per_atom": 44, "magnetic_order": "antiferromagnetic"}, "notes_on_the_results": {"notes": ["In the calculated order, spins are opposed in all of the Co1–Co2 pairs at 2.56 Å and in none of the Co2–Co2 pairs at 2.56 Å. An element's sites are numbered as they come in the structure. The real crystal's pattern can be another.", "It isn't an altermagnet, since a translation takes one spin's atoms to the other's, which makes the two spins' bands the same at every k-point. Of the orders that were searched, the best altermagnet lies 40 meV per Co higher. That compares the best order of each sort on the structure and k-points of the search's rougher runs, and so leaves out what each gains by relaxing."]}}